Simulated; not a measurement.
{"material": "amorphous SiO₂/largely crystalline HfO₂ with an oxide layer of 75% Ge and 25% Po", "family": "dipole layers between amorphous silica and largely crystalline hafnia", "design": {"dopant": "Po", "codopant": "Ge", "share": 75}, "added_cations_1e14_per_cm2": {"Ge": 5.44, "Po": 1.81}, "method": "Learned potentials made this structure. NEP89 quenched the two films, and PET-MAD relaxed them, and then, with every mass set to 25 u, melted the middle of the stack at 5000 K, held it at 3200 K for 4.5 ps, cooled it to 1400 K in 9 ps and then to 100 K, and relaxed it. r²SCAN at 500 eV (PAW, Γ point, dipole correction) then relaxed it for up to 12 steps, towards 0.12 eV/Å. Atoms tagged 0 stayed where the potentials put them, and those tagged 2 moved as one body. The undoped stacks' and crystalline oxides' values were calculated beforehand in the DFT code, with the same PAW files. A threshold shift is the vacuum step of a blank, which is the same stack with a layer of HfO₂, less this stack's.", "check_against_measurements": "This method missed its check: for six elements, differences between mean shifts were 0.32 V off, where 0.25 was allowed and predicting no change gives 0.44. That supports a large change's direction, and not its size. The other quantities are unchecked. No measured shift was compared for Ge. No measured shift was compared for Po.", "limits": "There is no silicon channel, gate metal or fixed charge, and the layer was put at the interface by hand. The potentials have no explicit long-range electrostatics. PET-MAD's energies favour large dipoles more than r²SCAN's do, so it probably exaggerates differences between layers. The slab's free faces can set its gap. The melt's height is fixed by an assumed volume for each oxide, which the added thickness mostly repeats.", "note": "This is one small glass. Its step scatters from glass to glass by 0.6 to 1.2 V, depending on the layer, so only the mean of many is a prediction. A state's shares are as the DFT code divides it among the atoms, and another division would give other shares.", "zero_of_the_shifts": "The blank only adds HfO₂ to HfO₂, which should shift nothing, yet its vacuum step lies 0.26 ± 0.05 V from that of the stack with no layer, for an unknown cause. So the zero of these shifts is unsure by about that much, and those from the blank were mostly more negative than the measured ones.", "threshold_shift_of_all_cells_V": {"mean": -0.609, "standard_error": 0.074, "cells": 126, "mean_from_the_stack_with_no_layer": -0.348}, "r2SCAN": {"vacuum_step_hafnia_less_silica_eV": -0.567, "slab_gap_eV": 2.564, "highest_filled_state_shares": {"Si": 0.0, "O": 0.95, "Hf": 0.05, "Po": 0.0, "Ge": 0.0}, "lowest_empty_state_shares": {"Si": 0.01, "O": 0.48, "Hf": 0.0, "Po": 0.46, "Ge": 0.05}, "threshold_shift_V": -1.286, "largest_force_left_eV_per_angstrom": 0.053, "dopants": {"Ge": {"effective_coordination_number": 3.96, "oxygen_bond_angstrom": 1.754, "share_of_its_oxygens_on_Si": 0.17, "share_of_its_oxygens_on_Hf": 0.33}, "Po": {"effective_coordination_number": 3.39, "oxygen_bond_angstrom": 2.053, "share_of_its_oxygens_on_Si": 0.17, "share_of_its_oxygens_on_Hf": 0.17}}, "Si_O_Si_bridges": 45, "oxygens_on_one_Si": 6, "O_O_bonds": 0}, "structure_from_the_learned_potentials": {"cell_angstrom": [10.5, 10.5, 29.0], "elements": "Si Si Si O O O O O Si O O O O O O O O O Si O Si O O O Si O O O O O Si O Si O O Si Si O Si Si Si O O O Si O O O Si O O Si O Si Si O O O O O O O O Si O O O Si Si O Si Si Hf O O Hf Hf O Hf O O O O O O Hf O Hf O Hf Hf O O Hf Hf O O O O Hf O O Hf O O O O Hf Hf Hf O Hf O O O O O Hf O O O O O Hf O Hf Hf O Hf O O O Hf O Hf O O O O O Hf O O O O Po O O O O Ge Ge O Ge O O Ge Po Ge O O O O O O O Ge O", "tags": "101000110010010110110100101010110101100011110110011011010001100101011000122122212221121222221212122211121121112211112121112121221111222221211121111111111111111111111111", "positions_angstrom": [[4.841, 9.504, 10.667], [5.356, 6.507, 5.771], [5.492, 1.616, 9.132], [4.18, 5.397, 5.61], [1.628, 4.806, 5.538], [1.114, 8.47, 7.705], [3.77, 1.956, 12.734], [4.912, 2.502, 10.35], [8.049, 5.33, 5.983], [6.78, 2.412, 8.436], [9.083, 1.018, 12.529], [6.089, 2.103, 5.919], [2.906, 4.525, 7.834], [0.994, 2.021, 12.91], [0.042, 10.028, 5.906], [4.202, 2.851, 16.837], [5.274, 4.121, 12.309], [6.75, 5.894, 5.177], [3.176, 5.566, 9.071], [5.412, 9.311, 12.196], [1.043, 8.726, 6.113], [5.238, 8.184, 9.781], [2.514, 9.02, 5.553], [9.442, 9.755, 8.239], [0.583, 1.933, 9.322], [4.476, 9.098, 7.457], [3.24, 9.717, 10.876], [7.927, 3.803, 6.491], [0.948, 10.042, 12.466], [8.487, 1.21, 6.688], [9.17, 3.772, 10.488], [1.319, 0.832, 10.209], [0.017, 8.71, 8.863], [10.417, 4.385, 11.359], [3.513, 2.834, 5.897], [0.082, 0.715, 13.216], [7.939, 2.194, 12.643], [0.571, 7.324, 5.452], [4.574, 1.642, 6.27], [4.758, 7.742, 8.291], [2.412, 2.766, 13.177], [9.598, 2.368, 9.806], [5.665, 0.172, 9.89], [9.47, 2.7, 16.409], [0.358, 5.767, 5.891], [1.504, 3.222, 9.605], [0.795, 8.862, 10.24], [5.62, 6.753, 7.353], [9.351, 6.058, 8.417], [1.912, 5.649, 10.084], [8.811, 4.894, 9.404], [4.083, 9.208, 5.876], [4.499, 5.3, 10.022], [1.445, 4.303, 10.816], [9.804, 0.37, 7.11], [9.609, 7.405, 9.222], [4.896, 7.964, 5.152], [0.142, 5.61, 7.512], [4.504, 1.344, 7.875], [8.022, 3.375, 11.52], [2.383, 3.983, 12.073], [0.369, 1.413, 7.815], [4.37, 0.25, 5.452], [5.016, 5.54, 11.568], [9.456, 5.36, 5.156], [8.213, 2.967, 14.036], [3.315, 7.041, 8.457], [1.64, 9.984, 11.005], [5.088, 2.552, 11.972], [8.207, 6.273, 7.303], [3.06, 4.377, 6.211], [7.349, 2.369, 6.899], [8.296, 7.853, 19.685], [9.963, 5.204, 23.792], [6.466, 8.01, 23.848], [9.897, 9.947, 16.436], [1.216, 9.162, 23.416], [9.965, 10.454, 23.793], [8.214, 3.911, 23.421], [4.986, 0.716, 17.978], [1.215, 7.692, 22.026], [1.213, 5.167, 21.834], [2.964, 5.204, 23.788], [6.393, 1.699, 12.487], [10.108, 1.188, 20.161], [2.965, 1.328, 22.318], [3.144, 2.996, 19.919], [8.217, 9.161, 23.421], [6.462, 2.761, 23.848], [6.464, 1.325, 22.323], [1.214, 3.912, 23.416], [8.212, 2.44, 22.034], [6.203, 1.31, 20.174], [2.966, 6.578, 22.318], [8.271, 4.509, 19.812], [4.723, 10.417, 21.835], [6.117, 4.269, 19.301], [2.966, 8.014, 23.843], [4.72, 5.168, 21.836], [4.715, 3.911, 23.418], [6.834, 3.81, 16.254], [4.626, 8.029, 19.068], [10.391, 6.623, 17.248], [8.215, 7.691, 22.032], [10.31, 3.862, 19.773], [1.184, 6.115, 18.502], [8.214, 5.164, 21.838], [4.776, 6.102, 19.494], [1.769, 4.591, 19.638], [2.841, 4.211, 16.42], [4.717, 7.692, 22.03], [9.962, 1.325, 22.321], [8.917, 5.947, 15.534], [0.54, 8.418, 16.8], [9.03, 6.453, 12.945], [2.947, 10.361, 19.866], [8.214, 10.415, 21.838], [8.076, 0.622, 19.632], [6.464, 5.202, 23.795], [8.535, 7.883, 17.673], [4.685, 10.498, 14.862], [2.337, 3.31, 14.659], [1.213, 10.417, 21.834], [10.261, 2.409, 18.244], [9.968, 8.013, 23.844], [4.886, 9.883, 19.629], [4.718, 9.162, 23.419], [1.212, 2.44, 22.027], [0.967, 10.212, 19.666], [6.021, 9.163, 16.847], [8.472, 8.902, 15.285], [0.721, 0.573, 17.868], [6.466, 6.575, 22.322], [4.715, 2.442, 22.029], [9.964, 6.576, 22.32], [6.465, 10.452, 23.797], [2.966, 10.454, 23.787], [6.733, 6.548, 20.206], [2.963, 2.764, 23.842], [1.416, 3.484, 17.792], [4.729, 2.878, 18.754], [2.986, 6.178, 20.336], [9.965, 2.763, 23.845], [0.887, 5.451, 15.894], [1.314, 6.416, 13.37], [7.548, 7.714, 12.608], [9.862, 9.078, 19.848], [8.634, 0.296, 17.778], [6.468, 6.328, 11.585], [8.269, 2.624, 19.002], [5.57, 0.286, 16.372], [7.624, 5.297, 16.579], [6.969, 1.096, 15.709], [7.302, 8.135, 16.323], [3.956, 6.417, 12.39], [6.2, 7.914, 14.242], [7.909, 2.531, 15.716], [10.361, 5.165, 14.131], [3.013, 6.582, 13.884], [6.949, 9.382, 19.718], [3.745, 4.91, 18.23], [9.513, 6.359, 20.22], [8.682, 5.276, 17.98], [3.269, 8.328, 14.078], [10.412, 0.372, 14.761], [6.463, 6.577, 16.59], [4.828, 9.047, 13.896], [3.585, 5.714, 15.242]]}, "structure_after_r2SCAN": {"cell_angstrom": [10.5, 10.5, 29.0], "elements": "Si Si Si O O O O O Si O O O O O O O O O Si O Si O O O Si O O O O O Si O Si O O Si Si O Si Si Si O O O Si O O O Si O O Si O Si Si O O O O O O O O Si O O O Si Si O Si Si Hf O O Hf Hf O Hf O O O O O O Hf O Hf O Hf Hf O O Hf Hf O O O O Hf O O Hf O O O O Hf Hf Hf O Hf O O O O O Hf O O O O O Hf O Hf Hf O Hf O O O Hf O Hf O O O O O Hf O O O O Po O O O O Ge Ge O Ge O O Ge Po Ge O O O O O O O Ge O", "tags": "101000110010010110110100101010110101100011110110011011010001100101011000122122212221121222221212122211121121112211112121112121221111222221211121111111111111111111111111", "positions_angstrom": [[4.863, 9.512, 10.645], [5.356, 6.507, 5.771], [5.501, 1.613, 9.127], [4.18, 5.397, 5.61], [1.628, 4.806, 5.538], [1.114, 8.47, 7.705], [3.782, 1.968, 12.704], [4.931, 2.49, 10.352], [8.049, 5.33, 5.983], [6.78, 2.412, 8.436], [9.105, 1.025, 12.483], [6.089, 2.103, 5.919], [2.906, 4.525, 7.834], [1.011, 2.058, 12.85], [0.042, 10.028, 5.906], [4.362, 2.877, 16.684], [5.277, 4.145, 12.293], [6.75, 5.894, 5.177], [3.185, 5.565, 9.067], [5.463, 9.357, 12.152], [1.043, 8.726, 6.113], [5.255, 8.184, 9.768], [2.514, 9.02, 5.553], [9.442, 9.755, 8.239], [0.599, 1.933, 9.317], [4.476, 9.098, 7.457], [3.262, 9.721, 10.84], [7.927, 3.803, 6.491], [0.972, 10.066, 12.44], [8.487, 1.21, 6.688], [9.179, 3.771, 10.473], [1.342, 0.818, 10.169], [0.017, 8.71, 8.863], [10.429, 4.375, 11.339], [3.513, 2.834, 5.897], [0.106, 0.75, 13.173], [7.97, 2.211, 12.619], [0.571, 7.324, 5.452], [4.574, 1.642, 6.27], [4.758, 7.742, 8.291], [2.434, 2.788, 13.145], [9.617, 2.366, 9.796], [5.7, 0.166, 9.855], [9.646, 2.845, 16.306], [0.358, 5.767, 5.891], [1.523, 3.217, 9.597], [0.809, 8.857, 10.231], [5.62, 6.753, 7.353], [9.351, 6.058, 8.417], [1.911, 5.652, 10.06], [8.819, 4.89, 9.39], [4.083, 9.208, 5.876], [4.52, 5.288, 9.985], [1.454, 4.308, 10.797], [9.804, 0.37, 7.11], [9.605, 7.408, 9.218], [4.896, 7.964, 5.152], [0.142, 5.61, 7.512], [4.504, 1.344, 7.875], [8.009, 3.364, 11.466], [2.404, 4.017, 12.05], [0.369, 1.413, 7.815], [4.37, 0.25, 5.452], [5.046, 5.559, 11.527], [9.456, 5.36, 5.156], [8.338, 3.025, 13.966], [3.315, 7.041, 8.457], [1.665, 9.981, 10.984], [5.111, 2.571, 11.974], [8.207, 6.273, 7.303], [3.06, 4.377, 6.211], [7.349, 2.369, 6.899], [8.528, 7.929, 19.599], [10.218, 5.253, 23.668], [6.721, 8.06, 23.724], [10.056, 9.93, 16.378], [1.471, 9.211, 23.292], [10.22, 10.503, 23.669], [8.468, 3.961, 23.297], [5.218, 0.814, 17.883], [1.47, 7.741, 21.902], [1.468, 5.217, 21.71], [3.218, 5.254, 23.664], [6.416, 1.732, 12.507], [10.344, 1.241, 20.026], [3.22, 1.378, 22.194], [3.389, 3.078, 19.784], [8.471, 9.21, 23.297], [6.716, 2.811, 23.724], [6.718, 1.374, 22.199], [1.469, 3.961, 23.292], [8.467, 2.49, 21.91], [6.431, 1.384, 20.049], [3.22, 6.628, 22.194], [8.49, 4.57, 19.714], [4.978, 10.467, 21.711], [6.361, 4.332, 19.163], [3.22, 8.064, 23.719], [4.975, 5.218, 21.712], [4.97, 3.961, 23.294], [6.992, 3.866, 16.195], [4.887, 8.097, 18.984], [10.596, 6.643, 17.198], [8.47, 7.74, 21.908], [10.531, 3.913, 19.653], [1.485, 6.125, 18.338], [8.468, 5.214, 21.714], [5.023, 6.162, 19.367], [1.99, 4.641, 19.556], [3.013, 4.272, 16.341], [4.972, 7.742, 21.906], [10.217, 1.375, 22.197], [9.058, 6.019, 15.454], [0.733, 8.41, 16.656], [8.998, 6.348, 12.895], [3.19, 10.429, 19.728], [8.469, 10.465, 21.714], [8.296, 0.712, 19.52], [6.719, 5.251, 23.671], [8.742, 7.997, 17.562], [4.812, 10.527, 14.793], [2.365, 3.342, 14.616], [1.468, 10.467, 21.71], [10.48, 2.461, 18.123], [10.222, 8.063, 23.72], [5.13, 9.952, 19.53], [4.973, 9.211, 23.295], [1.467, 2.49, 21.903], [1.209, 10.272, 19.541], [6.184, 9.242, 16.751], [8.596, 8.93, 15.151], [0.894, 0.595, 17.725], [6.721, 6.625, 22.198], [4.97, 2.492, 21.905], [10.219, 6.626, 22.196], [6.72, 10.501, 23.673], [3.221, 10.504, 23.663], [6.99, 6.59, 20.082], [3.217, 2.814, 23.718], [1.641, 3.506, 17.697], [4.957, 2.954, 18.603], [3.236, 6.221, 20.208], [10.22, 2.813, 23.721], [1.003, 5.452, 15.823], [1.33, 6.501, 13.324], [7.613, 7.68, 12.555], [10.147, 9.094, 19.709], [8.801, 0.368, 17.655], [6.505, 6.327, 11.539], [8.493, 2.691, 18.875], [5.735, 0.363, 16.267], [7.784, 5.356, 16.512], [7.122, 1.159, 15.56], [7.465, 8.201, 16.256], [3.97, 6.471, 12.288], [6.274, 7.909, 14.158], [8.075, 2.586, 15.659], [10.462, 5.186, 14.094], [3.042, 6.65, 13.786], [7.192, 9.456, 19.611], [4.028, 4.965, 18.071], [9.764, 6.413, 20.062], [8.866, 5.358, 17.886], [3.334, 8.389, 13.997], [10.46, 0.443, 14.722], [6.634, 6.646, 16.56], [4.914, 9.065, 13.847], [3.684, 5.757, 15.089]]}, "run_times": ["melt and quench of 2 cells with the learned potential PET-MAD, 64 runs (168 atoms): 3,401 to 5,595 s each on 4 vCPUs (AMD EPYC, Intel Xeon).", "r²SCAN relaxation, 128 runs (168 atoms): 415 to 2,333 s each on 16 vCPUs (AMD EPYC, Intel Xeon).", "HSE06 single point, 4 runs (168 atoms): 967 to 1,011 s each on 16 vCPUs (AMD EPYC)."]}